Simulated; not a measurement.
{"material": "amorphous Ca₀.₅Si₀.₅O₀.₉₁N₀.₃₉ on GaN", "family": "amorphous insulators on GaN and silicon carbide", "design": {"channel": "GaN", "host": "Si", "guest": "Ca", "share": 0.5, "nitrogen": 0.3}, "what": "one periodic stack of amorphous Ca₀.₅Si₀.₅O₀.₉₁N₀.₃₉ and GaN(0001), with two interfaces", "formula": "Ca27Ga120H18N144O54Si27", "method": "Quenched from the melt with the learned potential PET-MAD, and partly relaxed in r²SCAN with the channel's inner planes held. The barriers use this stack's line-up, HSE06 edges for the channel, and dielectric-dependent PBE0 edges for the vibrating glass. The channel is two mirrored halves, whose backs are capped with hydrogen and face each other across a gap.", "check_against_measurements": {"summary": "Barriers for holes were compared with 18 photoemission values from three groups, mostly of simple oxides on GaN. A change of insulator within one group's values was 0.63 eV off, against 1.03 eV for predicting no change, but among the metal oxides alone it was hardly better than predicting no change. Barriers for electrons failed the same check (1.6 eV off, no better than no change), and oxynitrides, the interface's own dipole and the other properties are unchecked.", "properties": {"barrier for holes": {"bar": "missed, with an error in a change of 0.63 eV, where 0.5 was allowed and predicting no change gives 1.03", "least_change_taken_as_resolved": "0.65 eV"}}, "failed": {"barrier for electrons": "an error in a change of 1.63 eV, against a bar of 0.50 and 1.60 for predicting no change"}}, "known_limit": "Against 12 measured cases on GaN and SiC, ten of this method's conduction edges were within about 0.8 eV, as often high as low. MgO's was about 3 eV too low, and that of an oxide of Al and Ti 1.5 eV too high. So a change in the barrier for electrons between insulators was no better than predicting none.", "caveats": ["By our own rule, a cell is partly crystallised if its cations' strongest Bragg peak is over half a perfect crystal's. Glassy ones have 0.15 to 0.4 of it, and some lie between.", "The hybrid's gaps of these glasses can miss those of real films by about 2 eV either way. Silica's is 9.9 eV against a measured 8.9 (Afanas'ev and Stesmans, 2000), and MgO's barriers on GaN are 2.3 eV for holes and 0.1 for electrons, against a measured 1.2 and 2.8 (Supardan and colleagues, 2019)."], "against_photoemission": "This very pair wasn't compared. In the check's SiO₂ on GaN, the barrier for holes is within 0.1 eV of the median of 2 series of measurements (whose values span 1.2 eV). Nitrogen moves the valence edge, and this design may miss by another amount.", "quench_ps": 13.8, "partly_crystallised": false, "strongest_bragg_peak_of_the_cations": 0.237, "barriers_ev": {"electrons": 1.387, "holes": 0.846}, "r2scan_gap_at_one_k_point_ev": 1.774, "largest_force_left_ev_angstrom": 0.12, "structure_from_learned_potential": {"lattice_angstrom": [[9.567, 5.524, 0.0], [-9.567, 5.524, 0.0], [0.0, 0.0, 48.946]], "sites_fractional": [["Ga", 0.9919, 0.5136, 0.5706], ["Ga", 0.148, 0.8103, 0.5746], ["Ga", 0.9999, 0.0012, 0.5744], ["Ga", 0.1676, 0.3414, 0.5757], ["Ga", 0.3411, 0.6738, 0.5721], ["Ga", 0.3269, 0.1676, 0.577], ["Ga", 0.4983, 0.5004, 0.5758], ["Ga", 0.6719, 0.8336, 0.5728], ["Ga", 0.5001, 0.9953, 0.5772], ["Ga", 0.6595, 0.3222, 0.5695], ["Ga", 0.8571, 0.6717, 0.5709], ["Ga", 0.8339, 0.1683, 0.5712], ["N", 0.172, 0.6648, 0.5578], ["N", 0.3271, 0.9934, 0.5659], ["N", 0.1645, 0.1706, 0.5614], ["N", 0.3371, 0.5042, 0.5601], ["N", 0.5093, 0.8392, 0.5602], ["N", 0.4934, 0.3281, 0.5609], ["N", 0.6753, 0.6653, 0.5623], ["N", 0.8354, 0.002, 0.5599], ["N", 0.6607, 0.1569, 0.5592], ["N", 0.8195, 0.4908, 0.5569], ["N", 0.0065, 0.8441, 0.5579], ["N", 0.9997, 0.3418, 0.5613], ["Ga", 0.1679, 0.667, 0.5191], ["Ga", 0.3324, 0.9992, 0.5223], ["Ga", 0.1665, 0.1672, 0.5214], ["Ga", 0.3336, 0.5003, 0.5207], ["Ga", 0.5014, 0.8349, 0.5204], ["Ga", 0.4979, 0.3327, 0.5208], ["Ga", 0.6672, 0.6654, 0.5211], ["Ga", 0.8341, 0.9997, 0.5202], ["Ga", 0.6654, 0.1644, 0.5197], ["Ga", 0.8317, 0.4988, 0.5183], ["Ga", 0.0014, 0.8355, 0.5192], ["Ga", 0.0014, 0.3351, 0.5207], ["N", 0.0, 0.5, 0.5071], ["N", 0.1667, 0.8333, 0.5071], ["N", 0.0, 0.0, 0.5071], ["N", 0.1667, 0.3333, 0.5071], ["N", 0.3333, 0.6667, 0.5071], ["N", 0.3333, 0.1667, 0.5071], ["N", 0.5, 0.5, 0.5071], ["N", 0.6667, 0.8333, 0.5071], ["N", 0.5, 0.0, 0.5071], ["N", 0.6667, 0.3333, 0.5071], ["N", 0.8333, 0.6667, 0.5071], ["N", 0.8333, 0.1667, 0.5071], ["Ga", 0.0, 0.5, 0.4671], ["Ga", 0.1667, 0.8333, 0.4671], ["Ga", 0.0, 0.0, 0.4671], ["Ga", 0.1667, 0.3333, 0.4671], ["Ga", 0.3333, 0.6667, 0.4671], ["Ga", 0.3333, 0.1667, 0.4671], ["Ga", 0.5, 0.5, 0.4671], ["Ga", 0.6667, 0.8333, 0.4671], ["Ga", 0.5, 0.0, 0.4671], ["Ga", 0.6667, 0.3333, 0.4671], ["Ga", 0.8333, 0.6667, 0.4671], ["Ga", 0.8333, 0.1667, 0.4671], ["N", 0.1667, 0.6667, 0.454], ["N", 0.3333, 1.0, 0.454], ["N", 0.1667, 0.1667, 0.454], ["N", 0.3333, 0.5, 0.454], ["N", 0.5, 0.8333, 0.454], ["N", 0.5, 0.3333, 0.454], ["N", 0.6667, 0.6667, 0.454], ["N", 0.8333, 1.0, 0.454], ["N", 0.6667, 0.1667, 0.454], ["N", 0.8333, 0.5, 0.454], ["N", 0.0, 0.8333, 0.454], ["N", 1.0, 0.3333, 0.454], ["Ga", 0.1667, 0.6667, 0.414], ["Ga", 0.3333, 1.0, 0.414], ["Ga", 0.1667, 0.1667, 0.414], ["Ga", 0.3333, 0.5, 0.414], ["Ga", 0.5, 0.8333, 0.414], ["Ga", 0.5, 0.3333, 0.414], ["Ga", 0.6667, 0.6667, 0.414], ["Ga", 0.8333, 1.0, 0.414], ["Ga", 0.6667, 0.1667, 0.414], ["Ga", 0.8333, 0.5, 0.414], ["Ga", 0.0, 0.8333, 0.414], ["Ga", 1.0, 0.3333, 0.414], ["N", 0.0, 0.5, 0.401], ["N", 0.1667, 0.8333, 0.401], ["N", 0.0, 0.0, 0.401], ["N", 0.1667, 0.3333, 0.401], ["N", 0.3333, 0.6667, 0.401], ["N", 0.3333, 0.1667, 0.401], ["N", 0.5, 0.5, 0.401], ["N", 0.6667, 0.8333, 0.401], ["N", 0.5, 0.0, 0.401], ["N", 0.6667, 0.3333, 0.401], ["N", 0.8333, 0.6667, 0.401], ["N", 0.8333, 0.1667, 0.401], ["Ga", 0.0, 0.5, 0.361], ["Ga", 0.1667, 0.8333, 0.361], ["Ga", 0.0, 0.0, 0.361], ["Ga", 0.1667, 0.3333, 0.361], ["Ga", 0.3333, 0.6667, 0.361], ["Ga", 0.3333, 0.1667, 0.361], ["Ga", 0.5, 0.5, 0.361], ["Ga", 0.6667, 0.8333, 0.361], ["Ga", 0.5, 0.0, 0.361], ["Ga", 0.6667, 0.3333, 0.361], ["Ga", 0.8333, 0.6667, 0.361], ["Ga", 0.8333, 0.1667, 0.361], ["N", 0.1667, 0.6667, 0.3479], ["N", 0.3333, 1.0, 0.3479], ["N", 0.1667, 0.1667, 0.3479], ["N", 0.3333, 0.5, 0.3479], ["N", 0.5, 0.8333, 0.3479], ["N", 0.5, 0.3333, 0.3479], ["N", 0.6667, 0.6667, 0.3479], ["N", 0.8333, 1.0, 0.3479], ["N", 0.6667, 0.1667, 0.3479], ["N", 0.8333, 0.5, 0.3479], ["N", 0.0, 0.8333, 0.3479], ["N", 1.0, 0.3333, 0.3479], ["H", 0.3333, 1.0, 0.3271], ["H", 0.1667, 0.1667, 0.3271], ["H", 0.3333, 0.5, 0.3271], ["H", 0.5, 0.8333, 0.3271], ["H", 0.6667, 0.6667, 0.3271], ["H", 0.6667, 0.1667, 0.3271], ["H", 0.8333, 0.5, 0.3271], ["H", 0.0, 0.8333, 0.3271], ["H", 1.0, 0.3333, 0.3271], ["Ga", 0.012, 0.5106, 0.0005], ["Ga", 0.1607, 0.8353, 0.0003], ["Ga", 0.9981, 0.9987, 0.0035], ["Ga", 0.1665, 0.333, 0.0001], ["Ga", 0.3395, 0.679, 0.9996], ["Ga", 0.3341, 0.1698, 0.0013], ["Ga", 0.5054, 0.5114, 0.9963], ["Ga", 0.671, 0.8375, 0.0011], ["Ga", 0.4747, 0.9681, 0.0], ["Ga", 0.6627, 0.3324, 0.9966], ["Ga", 0.8296, 0.6661, 0.9991], ["Ga", 0.8334, 0.1675, 0.999], ["N", 0.1701, 0.6748, 0.015], ["N", 0.3291, 0.0003, 0.0131], ["N", 0.1662, 0.168, 0.0143], ["N", 0.3327, 0.5043, 0.0107], ["N", 0.5072, 0.8311, 0.016], ["N", 0.5009, 0.3398, 0.0116], ["N", 0.6679, 0.6686, 0.0138], ["N", 0.8354, 0.0051, 0.0145], ["N", 0.6546, 0.1563, 0.0096], ["N", 0.8344, 0.4984, 0.0109], ["N", 0.9952, 0.831, 0.0143], ["N", 0.0002, 0.3364, 0.0123], ["Ga", 0.1673, 0.6677, 0.0537], ["Ga", 0.3329, 0.9997, 0.0532], ["Ga", 0.1667, 0.1672, 0.0538], ["Ga", 0.3344, 0.5014, 0.0518], ["Ga", 0.5011, 0.8331, 0.0544], ["Ga", 0.5013, 0.3356, 0.052], ["Ga", 0.6667, 0.6666, 0.0529], ["Ga", 0.8328, 0.0004, 0.0537], ["Ga", 0.6646, 0.165, 0.0514], ["Ga", 0.8334, 0.4998, 0.0519], ["Ga", 0.9992, 0.8321, 0.0536], ["Ga", 1.0, 0.3336, 0.0527], ["N", 0.0, 0.5, 0.0661], ["N", 0.1667, 0.8333, 0.0661], ["N", 0.0, 0.0, 0.0661], ["N", 0.1667, 0.3333, 0.0661], ["N", 0.3333, 0.6667, 0.0661], ["N", 0.3333, 0.1667, 0.0661], ["N", 0.5, 0.5, 0.0661], ["N", 0.6667, 0.8333, 0.0661], ["N", 0.5, 0.0, 0.0661], ["N", 0.6667, 0.3333, 0.0661], ["N", 0.8333, 0.6667, 0.0661], ["N", 0.8333, 0.1667, 0.0661], ["Ga", 0.0, 0.5, 0.1061], ["Ga", 0.1667, 0.8333, 0.1061], ["Ga", 0.0, 0.0, 0.1061], ["Ga", 0.1667, 0.3333, 0.1061], ["Ga", 0.3333, 0.6667, 0.1061], ["Ga", 0.3333, 0.1667, 0.1061], ["Ga", 0.5, 0.5, 0.1061], ["Ga", 0.6667, 0.8333, 0.1061], ["Ga", 0.5, 0.0, 0.1061], ["Ga", 0.6667, 0.3333, 0.1061], ["Ga", 0.8333, 0.6667, 0.1061], ["Ga", 0.8333, 0.1667, 0.1061], ["N", 0.1667, 0.6667, 0.1192], ["N", 0.3333, 1.0, 0.1192], ["N", 0.1667, 0.1667, 0.1192], ["N", 0.3333, 0.5, 0.1192], ["N", 0.5, 0.8333, 0.1192], ["N", 0.5, 0.3333, 0.1192], ["N", 0.6667, 0.6667, 0.1192], ["N", 0.8333, 1.0, 0.1192], ["N", 0.6667, 0.1667, 0.1192], ["N", 0.8333, 0.5, 0.1192], ["N", 0.0, 0.8333, 0.1192], ["N", 1.0, 0.3333, 0.1192], ["Ga", 0.1667, 0.6667, 0.1592], ["Ga", 0.3333, 1.0, 0.1592], ["Ga", 0.1667, 0.1667, 0.1592], ["Ga", 0.3333, 0.5, 0.1592], ["Ga", 0.5, 0.8333, 0.1592], ["Ga", 0.5, 0.3333, 0.1592], ["Ga", 0.6667, 0.6667, 0.1592], ["Ga", 0.8333, 1.0, 0.1592], ["Ga", 0.6667, 0.1667, 0.1592], ["Ga", 0.8333, 0.5, 0.1592], ["Ga", 0.0, 0.8333, 0.1592], ["Ga", 1.0, 0.3333, 0.1592], ["N", 0.0, 0.5, 0.1723], ["N", 0.1667, 0.8333, 0.1723], ["N", 0.0, 0.0, 0.1723], ["N", 0.1667, 0.3333, 0.1723], ["N", 0.3333, 0.6667, 0.1723], ["N", 0.3333, 0.1667, 0.1723], ["N", 0.5, 0.5, 0.1723], ["N", 0.6667, 0.8333, 0.1723], ["N", 0.5, 0.0, 0.1723], ["N", 0.6667, 0.3333, 0.1723], ["N", 0.8333, 0.6667, 0.1723], ["N", 0.8333, 0.1667, 0.1723], ["Ga", 0.0, 0.5, 0.2122], ["Ga", 0.1667, 0.8333, 0.2122], ["Ga", 0.0, 0.0, 0.2122], ["Ga", 0.1667, 0.3333, 0.2122], ["Ga", 0.3333, 0.6667, 0.2122], ["Ga", 0.3333, 0.1667, 0.2122], ["Ga", 0.5, 0.5, 0.2122], ["Ga", 0.6667, 0.8333, 0.2122], ["Ga", 0.5, 0.0, 0.2122], ["Ga", 0.6667, 0.3333, 0.2122], ["Ga", 0.8333, 0.6667, 0.2122], ["Ga", 0.8333, 0.1667, 0.2122], ["N", 0.1667, 0.6667, 0.2253], ["N", 0.3333, 1.0, 0.2253], ["N", 0.1667, 0.1667, 0.2253], ["N", 0.3333, 0.5, 0.2253], ["N", 0.5, 0.8333, 0.2253], ["N", 0.5, 0.3333, 0.2253], ["N", 0.6667, 0.6667, 0.2253], ["N", 0.8333, 1.0, 0.2253], ["N", 0.6667, 0.1667, 0.2253], ["N", 0.8333, 0.5, 0.2253], ["N", 0.0, 0.8333, 0.2253], ["N", 1.0, 0.3333, 0.2253], ["H", 0.3333, 1.0, 0.2462], ["H", 0.1667, 0.1667, 0.2462], ["H", 0.3333, 0.5, 0.2462], ["H", 0.5, 0.8333, 0.2462], ["H", 0.6667, 0.6667, 0.2462], ["H", 0.6667, 0.1667, 0.2462], ["H", 0.8333, 0.5, 0.2462], ["H", 0.0, 0.8333, 0.2462], ["H", 1.0, 0.3333, 0.2462], ["Si", 0.2198, 0.2385, 0.6867], ["Ca", 0.4757, 0.798, 0.9169], ["Si", 0.9363, 0.9869, 0.6872], ["O", 0.4617, 0.1263, 0.7354], ["O", 0.5894, 0.0342, 0.9049], ["Si", 0.3732, 0.8309, 0.8483], ["O", 0.9485, 0.4708, 0.8037], ["Si", 0.676, 0.702, 0.9481], ["Si", 0.9075, 0.3957, 0.8778], ["N", 0.1228, 0.8159, 0.9607], ["O", 0.4921, 0.5942, 0.6909], ["O", 0.0952, 0.5526, 0.9645], ["O", 0.019, 0.5512, 0.8646], ["N", 0.4904, 0.4827, 0.6142], ["N", 0.527, 0.979, 0.84], ["N", 0.5486, 0.1061, 0.7899], ["Si", 0.5369, 0.7253, 0.7143], ["Ca", 0.3355, 0.0646, 0.8208], ["O", 0.3105, 0.3952, 0.89], ["Ca", 0.225, 0.5196, 0.8639], ["O", 0.2993, 0.1591, 0.9639], ["Ca", 0.1472, 0.9622, 0.6421], ["Si", 0.0323, 0.5145, 0.7749], ["O", 0.5517, 0.0355, 0.616], ["Si", 0.9208, 0.5298, 0.7208], ["N", 0.3666, 0.8041, 0.9688], ["O", 0.0824, 0.6201, 0.7086], ["Ca", 0.74, 0.6642, 0.682], ["O", 0.3075, 0.193, 0.6157], ["Ca", 0.726, 0.3248, 0.8147], ["N", 0.0868, 0.1076, 0.6704], ["O", 0.2515, 0.8783, 0.8538], ["N", 0.99, 0.6538, 0.5986], ["O", 0.8792, 0.4205, 0.9097], ["Ca", 0.3625, 0.7094, 0.7814], ["Ca", 0.7308, 0.4883, 0.9271], ["O", 0.6708, 0.0974, 0.742], ["O", 0.2008, 0.0433, 0.7515], ["Ca", 0.6949, 0.0788, 0.6962], ["O", 0.6497, 0.4428, 0.7843], ["O", 0.3964, 0.2841, 0.8081], ["N", 0.8268, 0.6062, 0.7267], ["Ca", 0.013, 0.3584, 0.9367], ["O", 0.5335, 0.3641, 0.8975], ["O", 0.8882, 0.9315, 0.8721], ["N", 0.4454, 0.5195, 0.7935], ["Ca", 0.0867, 0.7176, 0.8191], ["N", 0.2732, 0.6051, 0.6678], ["O", 0.2924, 0.7106, 0.8246], ["Si", 0.8241, 0.3952, 0.6682], ["O", 0.997, 0.4851, 0.6616], ["O", 0.9779, 0.8373, 0.9152], ["Si", 0.8416, 0.0069, 0.9516], ["N", 0.8049, 0.9015, 0.6615], ["Ca", 0.1106, 0.1618, 0.8786], ["O", 0.677, 0.8313, 0.612], ["Ca", 0.6348, 0.1257, 0.9459], ["O", 0.9212, 0.4483, 0.7492], ["O", 0.6934, 0.7547, 0.7269], ["Si", 0.1532, 0.1418, 0.9519], ["O", 0.8607, 0.0062, 0.9183], ["Si", 0.3777, 0.4156, 0.8218], ["Si", 0.1375, 0.6305, 0.6758], ["Ca", 0.9935, 0.2153, 0.641], ["O", 0.3289, 0.3626, 0.6601], ["O", 0.1234, 0.6829, 0.7725], ["O", 0.7609, 0.496, 0.6616], ["Si", 0.3227, 0.4968, 0.6809], ["Si", 0.3301, 0.3535, 0.6235], ["O", 0.1722, 0.1526, 0.9198], ["Ca", 0.1187, 0.7539, 0.8905], ["O", 0.7831, 0.1352, 0.8164], ["O", 0.6151, 0.8878, 0.7915], ["N", 0.6946, 0.8572, 0.962], ["N", 0.4217, 0.3296, 0.7509], ["Ca", 0.3904, 0.3649, 0.9331], ["O", 0.1331, 0.4485, 0.7749], ["Ca", 0.6628, 0.3523, 0.7436], ["Si", 0.5203, 0.0444, 0.757], ["Si", 0.0643, 0.9881, 0.7751], ["O", 0.6854, 0.3129, 0.6077], ["O", 0.1601, 0.2909, 0.9617], ["N", 0.9099, 0.8569, 0.7616], ["Si", 0.8247, 0.9025, 0.6281], ["O", 0.4824, 0.466, 0.8486], ["Si", 0.2028, 0.7199, 0.9533], ["Ca", 0.1479, 0.5691, 0.6224], ["O", 0.4393, 0.6602, 0.7408], ["Ca", 0.2802, 0.4313, 0.7469], ["O", 0.7575, 0.3031, 0.8617], ["O", 0.3937, 0.8867, 0.7541], ["Ca", 0.8359, 0.0394, 0.7531], ["N", 0.9975, 0.9923, 0.9622], ["O", 0.3059, 0.1776, 0.7042], ["O", 0.2239, 0.698, 0.9213], ["Ca", 0.7509, 0.0638, 0.8687], ["O", 0.0397, 0.121, 0.7797], ["N", 0.5331, 0.5531, 0.9585], ["Si", 0.3414, 0.1727, 0.7366], ["O", 0.5442, 0.8512, 0.6972], ["N", 0.2154, 0.3708, 0.7028], ["O", 0.655, 0.3241, 0.9591], ["Ca", 0.7109, 0.5155, 0.6199], ["Ca", 0.4852, 0.8024, 0.6421], ["O", 0.1216, 0.9393, 0.8012], ["O", 0.3431, 0.197, 0.8632], ["Ca", 0.6572, 0.7132, 0.7779], ["Si", 0.4847, 0.3929, 0.782], ["O", 0.22, 0.3637, 0.8319], ["Si", 0.8649, 0.7772, 0.7306], ["O", 0.3795, 0.7459, 0.8748], ["N", 0.8478, 0.1563, 0.9606], ["N", 0.9532, 0.8581, 0.7023], ["Si", 0.6952, 0.1853, 0.6231], ["O", 0.8244, 0.3857, 0.7025], ["O", 0.8251, 0.1714, 0.6094], ["N", 0.6935, 0.7238, 0.9131], ["O", 0.3444, 0.7288, 0.6075], ["N", 0.8271, 0.694, 0.96], ["Ca", 0.192, 0.8329, 0.7359], ["Ca", 0.0215, 0.2745, 0.8073], ["Si", 0.8433, 0.8626, 0.9021], ["Si", 0.4209, 0.3587, 0.8751], ["N", 0.184, 0.3629, 0.6142], ["O", 0.8818, 0.0665, 0.708], ["O", 0.9878, 0.3006, 0.8778], ["N", 0.9755, 0.9689, 0.6126], ["Si", 0.985, 0.8283, 0.9497], ["Ca", 0.528, 0.1581, 0.8792], ["O", 0.161, 0.7707, 0.6617], ["Si", 0.6172, 0.0187, 0.8089], ["N", 0.7474, 0.2302, 0.6562]]}, "structure_after_r2scan": {"lattice_angstrom": [[9.567, 5.524, 0.0], [-9.567, 5.524, 0.0], [0.0, 0.0, 48.946]], "sites_fractional": [["Ga", 0.9925, 0.5129, 0.5704], ["Ga", 0.148, 0.8098, 0.5741], ["Ga", 0.0003, 0.9999, 0.5742], ["Ga", 0.1688, 0.3396, 0.5759], ["Ga", 0.3417, 0.6714, 0.5725], ["Ga", 0.3272, 0.1658, 0.5768], ["Ga", 0.4988, 0.4987, 0.5764], ["Ga", 0.672, 0.8325, 0.5726], ["Ga", 0.5013, 0.9944, 0.5767], ["Ga", 0.6602, 0.3198, 0.5698], ["Ga", 0.8568, 0.6705, 0.5711], ["Ga", 0.8351, 0.1672, 0.5714], ["N", 0.173, 0.6641, 0.558], ["N", 0.3278, 0.9924, 0.5656], ["N", 0.1651, 0.1692, 0.5612], ["N", 0.3381, 0.5026, 0.5603], ["N", 0.5086, 0.8371, 0.5602], ["N", 0.4947, 0.3267, 0.5611], ["N", 0.6752, 0.664, 0.5624], ["N", 0.8355, 0.0009, 0.5598], ["N", 0.6625, 0.156, 0.5591], ["N", 0.8195, 0.4894, 0.5571], ["N", 0.0062, 0.8423, 0.5577], ["N", 0.0006, 0.3411, 0.5615], ["Ga", 0.1683, 0.667, 0.5192], ["Ga", 0.3325, 0.9992, 0.5222], ["Ga", 0.1666, 0.1671, 0.5213], ["Ga", 0.3338, 0.5001, 0.5208], ["Ga", 0.5012, 0.8346, 0.5204], ["Ga", 0.4981, 0.3326, 0.5209], ["Ga", 0.6672, 0.6651, 0.5212], ["Ga", 0.834, 0.9997, 0.5202], ["Ga", 0.6657, 0.1644, 0.5197], ["Ga", 0.8315, 0.4987, 0.5184], ["Ga", 0.0013, 0.8355, 0.5191], ["Ga", 0.0016, 0.335, 0.5208], ["N", 0.0, 0.5, 0.5071], ["N", 0.1667, 0.8333, 0.5071], ["N", 0.0, 0.0, 0.5071], ["N", 0.1667, 0.3333, 0.5071], ["N", 0.3333, 0.6667, 0.5071], ["N", 0.3333, 0.1667, 0.5071], ["N", 0.5, 0.5, 0.5071], ["N", 0.6667, 0.8333, 0.5071], ["N", 0.5, 0.0, 0.5071], ["N", 0.6667, 0.3333, 0.5071], ["N", 0.8333, 0.6667, 0.5071], ["N", 0.8333, 0.1667, 0.5071], ["Ga", 0.0, 0.5, 0.4671], ["Ga", 0.1667, 0.8333, 0.4671], ["Ga", 0.0, 0.0, 0.4671], ["Ga", 0.1667, 0.3333, 0.4671], ["Ga", 0.3333, 0.6667, 0.4671], ["Ga", 0.3333, 0.1667, 0.4671], ["Ga", 0.5, 0.5, 0.4671], ["Ga", 0.6667, 0.8333, 0.4671], ["Ga", 0.5, 0.0, 0.4671], ["Ga", 0.6667, 0.3333, 0.4671], ["Ga", 0.8333, 0.6667, 0.4671], ["Ga", 0.8333, 0.1667, 0.4671], ["N", 0.1667, 0.6667, 0.454], ["N", 0.3333, 1.0, 0.454], ["N", 0.1667, 0.1667, 0.454], ["N", 0.3333, 0.5, 0.454], ["N", 0.5, 0.8333, 0.454], ["N", 0.5, 0.3333, 0.454], ["N", 0.6667, 0.6667, 0.454], ["N", 0.8333, 1.0, 0.454], ["N", 0.6667, 0.1667, 0.454], ["N", 0.8333, 0.5, 0.454], ["N", 0.0, 0.8333, 0.454], ["N", 1.0, 0.3333, 0.454], ["Ga", 0.1667, 0.6667, 0.414], ["Ga", 0.3333, 1.0, 0.414], ["Ga", 0.1667, 0.1667, 0.414], ["Ga", 0.3333, 0.5, 0.414], ["Ga", 0.5, 0.8333, 0.414], ["Ga", 0.5, 0.3333, 0.414], ["Ga", 0.6667, 0.6667, 0.414], ["Ga", 0.8333, 1.0, 0.414], ["Ga", 0.6667, 0.1667, 0.414], ["Ga", 0.8333, 0.5, 0.414], ["Ga", 0.0, 0.8333, 0.414], ["Ga", 1.0, 0.3333, 0.414], ["N", 0.0, 0.5, 0.401], ["N", 0.1667, 0.8333, 0.401], ["N", 0.0, 0.0, 0.401], ["N", 0.1667, 0.3333, 0.401], ["N", 0.3333, 0.6667, 0.401], ["N", 0.3333, 0.1667, 0.401], ["N", 0.5, 0.5, 0.401], ["N", 0.6667, 0.8333, 0.401], ["N", 0.5, 0.0, 0.401], ["N", 0.6667, 0.3333, 0.401], ["N", 0.8333, 0.6667, 0.401], ["N", 0.8333, 0.1667, 0.401], ["Ga", 0.0, 0.5, 0.361], ["Ga", 0.1667, 0.8333, 0.361], ["Ga", 0.0, 0.0, 0.361], ["Ga", 0.1667, 0.3333, 0.361], ["Ga", 0.3333, 0.6667, 0.361], ["Ga", 0.3333, 0.1667, 0.361], ["Ga", 0.5, 0.5, 0.361], ["Ga", 0.6667, 0.8333, 0.361], ["Ga", 0.5, 0.0, 0.361], ["Ga", 0.6667, 0.3333, 0.361], ["Ga", 0.8333, 0.6667, 0.361], ["Ga", 0.8333, 0.1667, 0.361], ["N", 0.1667, 0.6667, 0.3479], ["N", 0.3333, 1.0, 0.3479], ["N", 0.1667, 0.1667, 0.3479], ["N", 0.3333, 0.5, 0.3479], ["N", 0.5, 0.8333, 0.3479], ["N", 0.5, 0.3333, 0.3479], ["N", 0.6667, 0.6667, 0.3479], ["N", 0.8333, 1.0, 0.3479], ["N", 0.6667, 0.1667, 0.3479], ["N", 0.8333, 0.5, 0.3479], ["N", 0.0, 0.8333, 0.3479], ["N", 1.0, 0.3333, 0.3479], ["H", 0.3333, 1.0, 0.3271], ["H", 0.1667, 0.1667, 0.3271], ["H", 0.3333, 0.5, 0.3271], ["H", 0.5, 0.8333, 0.3271], ["H", 0.6667, 0.6667, 0.3271], ["H", 0.6667, 0.1667, 0.3271], ["H", 0.8333, 0.5, 0.3271], ["H", 0.0, 0.8333, 0.3271], ["H", 1.0, 0.3333, 0.3271], ["Ga", 0.0115, 0.5114, 0.0005], ["Ga", 0.1597, 0.8357, 0.0003], ["Ga", 0.9981, 0.0, 0.0035], ["Ga", 0.1662, 0.3344, 0.0002], ["Ga", 0.3388, 0.6799, 0.9995], ["Ga", 0.3338, 0.1713, 0.0012], ["Ga", 0.5055, 0.513, 0.9962], ["Ga", 0.6708, 0.8386, 0.001], ["Ga", 0.4745, 0.9694, 0.0005], ["Ga", 0.6628, 0.3335, 0.9967], ["Ga", 0.8294, 0.6674, 0.9991], ["Ga", 0.8337, 0.1689, 0.9989], ["N", 0.1698, 0.6758, 0.0149], ["N", 0.3282, 0.0011, 0.013], ["N", 0.166, 0.1691, 0.0143], ["N", 0.3327, 0.5053, 0.0108], ["N", 0.5065, 0.8313, 0.0159], ["N", 0.5009, 0.3408, 0.0115], ["N", 0.668, 0.6701, 0.0137], ["N", 0.8355, 0.006, 0.0145], ["N", 0.6543, 0.1568, 0.0097], ["N", 0.8345, 0.4998, 0.0109], ["N", 0.995, 0.8323, 0.0143], ["N", 0.0002, 0.3377, 0.0124], ["Ga", 0.1673, 0.6678, 0.0537], ["Ga", 0.3326, 0.9999, 0.0532], ["Ga", 0.1667, 0.1673, 0.0537], ["Ga", 0.3344, 0.5016, 0.0518], ["Ga", 0.5011, 0.8329, 0.0544], ["Ga", 0.5012, 0.3358, 0.052], ["Ga", 0.6666, 0.6668, 0.0529], ["Ga", 0.8328, 0.0005, 0.0537], ["Ga", 0.6644, 0.165, 0.0515], ["Ga", 0.8335, 0.5001, 0.0519], ["Ga", 0.9991, 0.8322, 0.0536], ["Ga", 0.0, 0.3339, 0.0527], ["N", 0.0, 0.5, 0.0661], ["N", 0.1667, 0.8333, 0.0661], ["N", 0.0, 0.0, 0.0661], ["N", 0.1667, 0.3333, 0.0661], ["N", 0.3333, 0.6667, 0.0661], ["N", 0.3333, 0.1667, 0.0661], ["N", 0.5, 0.5, 0.0661], ["N", 0.6667, 0.8333, 0.0661], ["N", 0.5, 0.0, 0.0661], ["N", 0.6667, 0.3333, 0.0661], ["N", 0.8333, 0.6667, 0.0661], ["N", 0.8333, 0.1667, 0.0661], ["Ga", 0.0, 0.5, 0.1061], ["Ga", 0.1667, 0.8333, 0.1061], ["Ga", 0.0, 0.0, 0.1061], ["Ga", 0.1667, 0.3333, 0.1061], ["Ga", 0.3333, 0.6667, 0.1061], ["Ga", 0.3333, 0.1667, 0.1061], ["Ga", 0.5, 0.5, 0.1061], ["Ga", 0.6667, 0.8333, 0.1061], ["Ga", 0.5, 0.0, 0.1061], ["Ga", 0.6667, 0.3333, 0.1061], ["Ga", 0.8333, 0.6667, 0.1061], ["Ga", 0.8333, 0.1667, 0.1061], ["N", 0.1667, 0.6667, 0.1192], ["N", 0.3333, 1.0, 0.1192], ["N", 0.1667, 0.1667, 0.1192], ["N", 0.3333, 0.5, 0.1192], ["N", 0.5, 0.8333, 0.1192], ["N", 0.5, 0.3333, 0.1192], ["N", 0.6667, 0.6667, 0.1192], ["N", 0.8333, 1.0, 0.1192], ["N", 0.6667, 0.1667, 0.1192], ["N", 0.8333, 0.5, 0.1192], ["N", 0.0, 0.8333, 0.1192], ["N", 1.0, 0.3333, 0.1192], ["Ga", 0.1667, 0.6667, 0.1592], ["Ga", 0.3333, 1.0, 0.1592], ["Ga", 0.1667, 0.1667, 0.1592], ["Ga", 0.3333, 0.5, 0.1592], ["Ga", 0.5, 0.8333, 0.1592], ["Ga", 0.5, 0.3333, 0.1592], ["Ga", 0.6667, 0.6667, 0.1592], ["Ga", 0.8333, 1.0, 0.1592], ["Ga", 0.6667, 0.1667, 0.1592], ["Ga", 0.8333, 0.5, 0.1592], ["Ga", 0.0, 0.8333, 0.1592], ["Ga", 1.0, 0.3333, 0.1592], ["N", 0.0, 0.5, 0.1723], ["N", 0.1667, 0.8333, 0.1723], ["N", 0.0, 0.0, 0.1723], ["N", 0.1667, 0.3333, 0.1723], ["N", 0.3333, 0.6667, 0.1723], ["N", 0.3333, 0.1667, 0.1723], ["N", 0.5, 0.5, 0.1723], ["N", 0.6667, 0.8333, 0.1723], ["N", 0.5, 0.0, 0.1723], ["N", 0.6667, 0.3333, 0.1723], ["N", 0.8333, 0.6667, 0.1723], ["N", 0.8333, 0.1667, 0.1723], ["Ga", 0.0, 0.5, 0.2122], ["Ga", 0.1667, 0.8333, 0.2122], ["Ga", 0.0, 0.0, 0.2122], ["Ga", 0.1667, 0.3333, 0.2122], ["Ga", 0.3333, 0.6667, 0.2122], ["Ga", 0.3333, 0.1667, 0.2122], ["Ga", 0.5, 0.5, 0.2122], ["Ga", 0.6667, 0.8333, 0.2122], ["Ga", 0.5, 0.0, 0.2122], ["Ga", 0.6667, 0.3333, 0.2122], ["Ga", 0.8333, 0.6667, 0.2122], ["Ga", 0.8333, 0.1667, 0.2122], ["N", 0.1667, 0.6667, 0.2253], ["N", 0.3333, 1.0, 0.2253], ["N", 0.1667, 0.1667, 0.2253], ["N", 0.3333, 0.5, 0.2253], ["N", 0.5, 0.8333, 0.2253], ["N", 0.5, 0.3333, 0.2253], ["N", 0.6667, 0.6667, 0.2253], ["N", 0.8333, 1.0, 0.2253], ["N", 0.6667, 0.1667, 0.2253], ["N", 0.8333, 0.5, 0.2253], ["N", 0.0, 0.8333, 0.2253], ["N", 1.0, 0.3333, 0.2253], ["H", 0.3333, 1.0, 0.2462], ["H", 0.1667, 0.1667, 0.2462], ["H", 0.3333, 0.5, 0.2462], ["H", 0.5, 0.8333, 0.2462], ["H", 0.6667, 0.6667, 0.2462], ["H", 0.6667, 0.1667, 0.2462], ["H", 0.8333, 0.5, 0.2462], ["H", 0.0, 0.8333, 0.2462], ["H", 1.0, 0.3333, 0.2462], ["Si", 0.2186, 0.2205, 0.6869], ["Ca", 0.4728, 0.7947, 0.9181], ["Si", 0.9335, 0.9687, 0.6869], ["O", 0.4623, 0.1104, 0.7359], ["O", 0.586, 0.0309, 0.9059], ["Si", 0.3724, 0.8223, 0.8496], ["O", 0.9451, 0.451, 0.8041], ["Si", 0.6763, 0.7049, 0.9482], ["Si", 0.9082, 0.398, 0.8781], ["N", 0.1231, 0.8185, 0.9607], ["O", 0.4905, 0.5758, 0.692], ["O", 0.0918, 0.5533, 0.9644], ["O", 0.0164, 0.5473, 0.8626], ["N", 0.4919, 0.4789, 0.6148], ["N", 0.5227, 0.9726, 0.8409], ["N", 0.5522, 0.0962, 0.7903], ["Si", 0.5342, 0.7083, 0.7151], ["Ca", 0.3342, 0.0508, 0.8212], ["O", 0.3113, 0.3942, 0.8896], ["Ca", 0.2251, 0.5159, 0.8638], ["O", 0.2987, 0.1629, 0.9638], ["Ca", 0.1337, 0.9382, 0.6424], ["Si", 0.0286, 0.4942, 0.7753], ["O", 0.5526, 0.0299, 0.6149], ["Si", 0.9154, 0.5118, 0.7213], ["N", 0.3653, 0.8024, 0.9684], ["O", 0.077, 0.6022, 0.709], ["Ca", 0.7365, 0.6457, 0.683], ["O", 0.3092, 0.1892, 0.6152], ["Ca", 0.7239, 0.3113, 0.8158], ["N", 0.0854, 0.09, 0.6704], ["O", 0.2482, 0.8662, 0.8547], ["N", 0.9901, 0.6532, 0.5986], ["O", 0.8865, 0.4397, 0.9091], ["Ca", 0.3638, 0.6951, 0.7824], ["Ca", 0.7267, 0.4889, 0.9272], ["O", 0.6679, 0.0735, 0.7427], ["O", 0.1989, 0.0267, 0.7517], ["Ca", 0.686, 0.064, 0.6968], ["O", 0.6463, 0.4318, 0.7855], ["O", 0.3901, 0.2704, 0.8086], ["N", 0.8207, 0.5878, 0.7269], ["Ca", 0.0116, 0.3623, 0.9355], ["O", 0.5325, 0.3618, 0.8977], ["O", 0.8841, 0.9335, 0.8723], ["N", 0.4396, 0.5048, 0.7935], ["Ca", 0.086, 0.6984, 0.8197], ["N", 0.2715, 0.5874, 0.6689], ["O", 0.2944, 0.6998, 0.8259], ["Si", 0.8207, 0.3772, 0.6689], ["O", 0.9936, 0.4608, 0.6624], ["O", 0.9774, 0.841, 0.9152], ["Si", 0.8411, 0.0098, 0.9517], ["N", 0.8063, 0.8767, 0.661], ["Ca", 0.1094, 0.165, 0.8786], ["O", 0.6775, 0.8288, 0.6116], ["Ca", 0.629, 0.1211, 0.947], ["O", 0.9163, 0.4325, 0.7498], ["O", 0.6891, 0.7387, 0.7288], ["Si", 0.1523, 0.146, 0.952], ["O", 0.8585, 0.0072, 0.9184], ["Si", 0.3717, 0.4028, 0.822], ["Si", 0.133, 0.6077, 0.6766], ["Ca", 0.9982, 0.21, 0.6415], ["O", 0.3263, 0.3483, 0.6603], ["O", 0.1231, 0.6623, 0.7734], ["O", 0.7634, 0.4827, 0.6619], ["Si", 0.3206, 0.4784, 0.6819], ["Si", 0.3307, 0.3474, 0.6237], ["O", 0.1695, 0.1574, 0.9199], ["Ca", 0.1066, 0.7436, 0.8905], ["O", 0.7798, 0.1219, 0.8188], ["O", 0.61, 0.872, 0.794], ["N", 0.6938, 0.86, 0.962], ["N", 0.4203, 0.3122, 0.7517], ["Ca", 0.3874, 0.3704, 0.9326], ["O", 0.1244, 0.423, 0.7748], ["Ca", 0.6588, 0.3389, 0.7451], ["Si", 0.52, 0.0289, 0.758], ["Si", 0.063, 0.9709, 0.7756], ["O", 0.6888, 0.3078, 0.6079], ["O", 0.1589, 0.2947, 0.9618], ["N", 0.9084, 0.839, 0.7623], ["Si", 0.8249, 0.8942, 0.6276], ["O", 0.4803, 0.458, 0.8482], ["Si", 0.201, 0.7204, 0.9531], ["Ca", 0.1436, 0.5699, 0.6229], ["O", 0.4301, 0.6436, 0.7406], ["Ca", 0.2775, 0.4141, 0.7475], ["O", 0.7571, 0.2971, 0.8631], ["O", 0.3904, 0.8724, 0.7561], ["Ca", 0.839, 0.0222, 0.7511], ["N", 0.9973, 0.9951, 0.9622], ["O", 0.3064, 0.1612, 0.7045], ["O", 0.2199, 0.6973, 0.9212], ["Ca", 0.7458, 0.0584, 0.8696], ["O", 0.037, 0.1028, 0.7798], ["N", 0.5327, 0.5558, 0.9584], ["Si", 0.3408, 0.1557, 0.7369], ["O", 0.5456, 0.8338, 0.6971], ["N", 0.2137, 0.3512, 0.7035], ["O", 0.6567, 0.3242, 0.9592], ["Ca", 0.7126, 0.5079, 0.6205], ["Ca", 0.4857, 0.7784, 0.643], ["O", 0.1217, 0.9218, 0.8012], ["O", 0.3407, 0.1915, 0.8639], ["Ca", 0.6613, 0.7024, 0.7809], ["Si", 0.4806, 0.379, 0.7827], ["O", 0.2147, 0.3513, 0.8326], ["Si", 0.8603, 0.7586, 0.7315], ["O", 0.3828, 0.7389, 0.8758], ["N", 0.8478, 0.1593, 0.9604], ["N", 0.9486, 0.8423, 0.7034], ["Si", 0.6948, 0.1767, 0.6231], ["O", 0.8188, 0.3674, 0.7031], ["O", 0.8285, 0.1682, 0.6096], ["N", 0.6933, 0.7247, 0.9133], ["O", 0.3454, 0.718, 0.6084], ["N", 0.8272, 0.6971, 0.96], ["Ca", 0.1874, 0.8138, 0.7379], ["Ca", 0.0157, 0.2542, 0.8073], ["Si", 0.8422, 0.8645, 0.9023], ["Si", 0.4196, 0.3539, 0.8751], ["N", 0.185, 0.3576, 0.6145], ["O", 0.8751, 0.0502, 0.7061], ["O", 0.9918, 0.3073, 0.8809], ["N", 0.9769, 0.9663, 0.6123], ["Si", 0.9851, 0.8311, 0.9497], ["Ca", 0.5229, 0.1512, 0.8799], ["O", 0.1504, 0.7417, 0.6605], ["Si", 0.6152, 0.0068, 0.8103], ["N", 0.7392, 0.2135, 0.6566]]}, "definitions": "The barrier for holes is the channel's valence edge less the insulator's, and that for electrons is the insulator's conduction edge less the channel's. By our own rule, the glass's valence edge passes over one filled level for every 20 anions, which in oxides usually puts it 0.2 to 0.7 eV under the highest, and with nitrogen can put it further. Its conduction edge passes over up to as many empty levels that are spread over fewer than ten atoms.", "run_times": ["r²SCAN and HSE06 on the channel's crystal (4 atoms): 11 s on 16 vCPUs (Intel Xeon).", "melt, quench and vibrations of the glass with PET-MAD, 6 runs (120 atoms): 1,123 to 2,894 s each on 4 vCPUs (AMD EPYC, Intel Xeon).", "r²SCAN relaxation of the glass in the DFT code, 6 runs (120 atoms): 176 to 477 s each on 16 vCPUs (Intel Xeon).", "levels of the glass in the DFT code, once with HSE06 and twice with dielectric-dependent PBE0, 6 runs (120 atoms): 323 to 515 s each on 16 vCPUs (Intel Xeon).", "melt and quench of the insulator on the channel with PET-MAD, 10 runs (300 atoms): 971 to 1,404 s each on 16 vCPUs (AMD EPYC, Intel Xeon).", "r²SCAN relaxation of the stack in the DFT code, 10 runs (390 atoms): 422 to 1,479 s each on 16 vCPUs (Intel Xeon)."]}